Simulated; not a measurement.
{"formula": "Mg8Pd2Sn", "space_group": "C2/m", "property": "electric field gradients and quadrupole couplings", "method": {"name": "r²SCAN", "program": "dft", "known_error": "In our tests on 74 crystals, 83 quadrupole couplings of various elements lay typically 10% from the measured ones, and within 25% four times in five, though small ones can be far off."}, "notes": ["The gradients are for atoms at rest. Vzz is the tensor's principal value of largest size. A coupling is the size of eQVzz/h, for the isotope's tabulated quadrupole moment Q (Stone, IAEA, INDC(NDS)-0833, 2021). A site's number counts its element's sites in the structure's order.", "Spin–orbit coupling is left out, which can move the gradients at and beside Sn. In our tests it moved some heavy elements' by next to nothing, and Bi's in Bi₂Se₃ by over half."], "caution": "Some of these results are doubtful; see the notes after them.", "structure": {"cell": {"a": 8.213, "b": 11.978, "c": 4.889, "beta": 103.17}, "sites": [["Mg", "4g", 0, 0.2514, 0], ["Mg", "4i", 0.3791, 0, 0.1888], ["Mg", "8j", 0.1928, 0.1344, 0.5777], ["Pd", "4h", 0, 0.3218, 0.5], ["Sn", "2a", 0, 0, 0]], "relaxed_in": "r²SCAN", "starting_structure": "a calculated one from the Alexandria database"}, "values": {"sites": {"Mg1": {"Vzz_1e21_V_per_m2": -2.53, "asymmetry": 0.85, "Vzz_axis": "along c", "isotope": "25Mg", "quadrupole_coupling_size_MHz": 12.2, "highest_NQR_line_MHz": 3.3}, "Mg2": {"Vzz_1e21_V_per_m2": 0.9, "asymmetry": 0.63, "Vzz_axis": "at 76° to its shortest bond (to Pd)", "isotope": "25Mg", "quadrupole_coupling_size_MHz": 4.34, "highest_NQR_line_MHz": 1.22}, "Mg3": {"Vzz_1e21_V_per_m2": -1.45, "asymmetry": 0.94, "Vzz_axis": "at 37° to its shortest bond (to Pd)", "isotope": "25Mg", "quadrupole_coupling_size_MHz": 6.99, "highest_NQR_line_MHz": 1.87}, "Pd": {"Vzz_1e21_V_per_m2": null}, "Sn": {"Vzz_1e21_V_per_m2": 7.49, "asymmetry": 0.05}}}, "ground_state": {"method": "r²SCAN", "program": "dft", "energy_above_hull_meV_per_atom": 78, "magnetic_order": "none"}, "notes_on_the_results": {"notes": ["In 10²¹ V/m², Vzz comes out as +0.8 (asymmetry 0.92) at Pd. That isn't given as a value, since it changes much with the k-points.", "At Sn, a coarser mesh of k-points may change the gradient by up to a quarter, or by 0.04 × 10²¹ V/m² where it is small.", "Where the asymmetry is near 1, Vzz's sign and axis say little.", "The remaining notes are on the crystal's structure and ground state.", "Another structure of this formula, one from Alexandria in space group Imm2, lies 18 meV per atom below the crystal."]}, "run_times": {"this_property": ["r²SCAN single point with electric field gradients, 2 runs (11 atoms): 21 s (441 k-points) and 34 s (896 k-points) on 16 vCPUs (Intel Xeon)."]}}